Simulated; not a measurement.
{"formula": "LiBiMgO4", "space_group": "Imma", "property": "electric field gradients and quadrupole couplings", "method": {"name": "r²SCAN", "program": "dft", "known_error": "In our tests on 74 crystals, 83 quadrupole couplings of various elements lay typically 10% from the measured ones, and within 25% four times in five, though small ones can be far off."}, "notes": ["The gradients are for atoms at rest. Vzz is the tensor's principal value of largest size. A coupling is the size of eQVzz/h, for the isotope's tabulated quadrupole moment Q (Stone, IAEA, INDC(NDS)-0833, 2021, and for Bi arXiv:2503.19488). A site's number counts its element's sites in the structure's order. The gradients are calculated with harder PAW data than usual, which can change the gradients at elements other than Bi by about a tenth.", "Spin–orbit coupling is left out, which can move the gradients at and beside Bi. In our tests it moved some heavy elements' by next to nothing, and Bi's in Bi₂Se₃ by over half.", "The remaining notes are on the crystal's structure and ground state.", "The gap in r²SCAN is typically 20 to 30% too narrow, by our tests."], "structure": {"cell": {"a": 6.104, "b": 6.464, "c": 8.672}, "sites": [["Li", "4e", 0, 0.25, 0.6404], ["Bi", "4a", 0, 0, 0], ["Mg", "4c", 0.25, 0.25, 0.25], ["O", "8h", 0, 0.0265, 0.2346], ["O", "8i", 0.2353, 0.25, 0.0049]], "relaxed_in": "r²SCAN", "starting_structure": "a calculated one from the Alexandria database"}, "values": {"sites": {"Li": {"Vzz_1e21_V_per_m2": -0.026, "asymmetry": 0.16, "isotope": "7Li", "quadrupole_coupling_size_MHz": 0.025, "highest_NQR_line_MHz": 0.012}, "Bi": {"Vzz_1e21_V_per_m2": -42.0, "asymmetry": 0.54, "Vzz_axis": "towards a neighbouring O", "isotope": "209Bi", "quadrupole_coupling_size_MHz": 428, "highest_NQR_line_MHz": 69.7}, "Mg": {"Vzz_1e21_V_per_m2": 0.85, "asymmetry": 0.55, "isotope": "25Mg", "quadrupole_coupling_size_MHz": 4.08, "highest_NQR_line_MHz": 1.16}, "O1": {"Vzz_1e21_V_per_m2": 12.9, "asymmetry": 0.05, "isotope": "17O", "quadrupole_coupling_size_MHz": 8.0, "highest_NQR_line_MHz": 2.4}, "O2": {"Vzz_1e21_V_per_m2": -7.71, "asymmetry": 0.77, "isotope": "17O", "quadrupole_coupling_size_MHz": 4.77, "highest_NQR_line_MHz": 1.31}}}, "ground_state": {"method": "r²SCAN", "program": "dft", "energy_above_hull_meV_per_atom": 12, "magnetic_order": "none"}, "notes_on_the_results": {"notes": ["By Löwdin's projections, Bi's p orbital along the axis of Vzz holds 0.60 electrons, and the two across it 0.58 each on average. These counts move charge from anions to cations, so they compare only between sites with like neighbours, and to about 0.03 electron. In our tests an imbalance of under 0.2 electron followed the gradient poorly."]}, "run_times": {"this_property": ["r²SCAN single point with electric field gradients (14 atoms, 6×6×6 k-mesh, 800 eV cutoff): 32 s on 4 vCPUs (Intel Xeon).", "r²SCAN single point (14 atoms, 6×6×6 k-mesh): 22 s on 4 vCPUs (Intel Xeon).", "Together these used 3.6 vCPU-minutes."]}}